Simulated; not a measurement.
{"formula": "Zr2PtGe2", "space_group": "P4/mbm", "property": "relaxed structure and formation energy", "method": {"name": "r²SCAN", "program": "dft", "known_error": "On alloys and other crystals with few anions or none in our tests, it missed measured formation enthalpies by 0.05 eV per atom and volumes by 1.5% on average. Its competing phases and elements may have used any of our builds. Put on one zero, their energies agreed within 0.13 meV per atom in nine of ten, but about one magnetic run in fifty ended in another state."}, "notes": ["A learned potential took the relaxation's first steps, and DFT finished it. No distortion of lower symmetry was looked for, except any that an order of spins or orbitals brings, so the crystal may be unstable against one.", "The values with spin–orbit coupling rest on a further run, with no atom moved. All the others leave it out.", "The hull is built from a list of measured and predicted phases of these elements, in the same method. Most of those were relaxed by a learned potential and then loosely by DFT, which in a few left the potential's cell as it was.", "In our tests the cohesive energies of 22 transition metals missed by 0.4 eV per atom on average, and a compound carries its elements' errors in proportion.", "The states at the Fermi level are averaged over about 0.1 eV.", "The formation energy is relative to ω-Zr (lower in r²SCAN than its usual form), fcc Pt and diamond Ge.", "Our list of phases has no other structure of this formula, so none was compared."], "values": {"formation_energy_eV_per_atom": -0.894, "energy_above_hull_meV_per_atom": 129, "cohesive_energy_eV_per_atom": 5.86, "band_gap_eV": 0.0, "states_at_fermi_level_per_eV_per_atom": 0.57, "unenhanced_sommerfeld_coefficient_mJ_per_K2_per_mol_of_atoms": 1.33, "density_g_per_cm3": 9.76, "volume_Å3_per_atom": 17.79, "magnetic_order": "none", "formation_energy_with_spin_orbit_eV_per_atom": -0.886, "band_gap_with_spin_orbit_eV": 0.0, "states_at_fermi_level_with_spin_orbit_per_eV_per_atom": 0.56, "dimensions_of_bonding": 3, "is_polar": false, "nearest_neighbours_Å": {"Ge–Ge": 2.48, "Pt–Ge": 2.56, "Zr–Ge": 2.74}, "neighbours": {"Zr": "6 Ge (2 at 2.74 and 4 at 2.89 Å), 4 Pt at 3.19 Å and 5 Zr (1 at 3.19 and 4 at 3.44 Å)", "Pt": "4 Ge at 2.56 Å and 8 Zr at 3.19 Å [cuboctahedron]", "Ge": "1 Ge at 2.48 Å, 2 Pt at 2.56 Å and 6 Zr (2 at 2.74 and 4 at 2.89 Å)"}, "lowest_mixture_of_other_formulas": [{"formula": "ZrPtGe", "space_group": "F-43m", "share_of_atoms": 0.6, "formation_energy_eV_per_atom": -1.122, "structure_is_by_analogy": true}, {"formula": "ZrGe", "space_group": "Pnma", "share_of_atoms": 0.4, "formation_energy_eV_per_atom": -0.875, "structure_is_from": "the Materials Project"}], "energy_above_that_mixture_meV_per_atom": 129}, "structure": {"cell": {"a": 6.565, "c": 4.127}, "sites": [["Zr", "4g", 0.1718, 0.6718, 0], ["Pt", "2b", 0, 0, 0.5], ["Ge", "4h", 0.3667, 0.8667, 0.5]], "relaxed_in": "r²SCAN", "before_relaxation": {"source": "a calculated one from the Open Quantum Materials Database", "space_group": "P4/mbm", "cell": {"a": 6.615, "c": 4.136}, "sites": [["Zr", "4g", 0.1713, 0.6713, 0], ["Pt", "2b", 0, 0, 0.5], ["Ge", "4h", 0.3661, 0.8661, 0.5]]}}, "notes_on_the_results": {"notes": ["The ZrPtGe in the mixture lies 58 meV per atom below a measured form, which is in space group Pnma (COD 8103046).", "No lower state came from starting with parallel or opposed spins."]}, "run_times": {"relaxation_and_ground_state": ["The learned potential PET-MAD, first guess at the structure, which DFT may not use (10 atoms): 11 s on 4 vCPUs (Intel Xeon).", "r²SCAN single point, 11 runs: from 7 s (10 atoms, 180 k-points, light settings) to 54 s (10 atoms, 180 k-points, spin-polarised, light settings) on 4 vCPUs, summing to 3.8 min.", "r²SCAN single point (20 atoms, 96 k-points, spin-polarised, light settings): 23 s on 16 vCPUs (Intel Xeon).", "r²SCAN relaxation (10 atoms, 192 k-points, 5 steps): 15 s on 4 vCPUs (Intel Xeon).", "r²SCAN single point with band energies (10 atoms, 250 k-points, bands at 138 k-points): 12 s on 16 vCPUs (Intel Xeon).", "r²SCAN single point with density of states (10 atoms, 175 k-points, 1,400-point k-mesh for the density of states): 7 s on 16 vCPUs (Intel Xeon).", "r²SCAN+SOC single point with density of states (10 atoms, 175 k-points, 1,400-point k-mesh for the density of states): 36 s on 16 vCPUs (Intel Xeon).", "Together these used 38 vCPU-minutes."]}}